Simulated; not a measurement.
{"formula": "KRuRhAs2", "space_group": "I-4m2", "property": "band gap", "method": {"name": "HSE06, without phonons or spin–orbit coupling", "program": "dft", "known_error": "In our tests HSE06 closed several narrow gaps, of up to 0.3 eV, and an optical one of 0.75 eV. A zero can also be false where the real crystal has a lower symmetry."}, "values": {"band_gap_eV": 0.0}, "structure": {"cell": {"a": 4.037, "c": 13.329}, "sites": [["K", "2a", 0, 0, 0], ["Ru", "2c", 0, 0.5, 0.25], ["Rh", "2d", 0, 0.5, 0.75], ["As", "4e", 0, 0, 0.3495]], "relaxed_in": "r²SCAN", "starting_structure": "a calculated one from the Open Quantum Materials Database"}, "ground_state": {"method": "r²SCAN", "program": "dft", "energy_above_hull_meV_per_atom": 0, "band_gap_eV": 0.0, "magnetic_order": "none"}, "run_times": {"this_property": ["HSE06 single point with band energies (5 atoms, 147 k-points, bands at 3 k-points): 17 s on 16 vCPUs (Intel Xeon)."]}}